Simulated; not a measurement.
{"material": "amorphous SiO₂/largely crystalline HfO₂ with an oxide layer of Mo", "family": "dipole layers between amorphous silica and largely crystalline hafnia", "design": {"dopant": "Mo", "codopant": null, "share": 50}, "added_cations_1e14_per_cm2": {"Mo": 7.26}, "method": "Learned potentials made this structure. NEP89 quenched the two films, and PET-MAD relaxed them, and then, with every mass set to 25 u, melted the middle of the stack at 5000 K, held it at 3200 K for 4.5 ps, cooled it to 1400 K in 9 ps and then to 100 K, and relaxed it. r²SCAN at 500 eV (PAW, Γ point, dipole correction) then relaxed it for up to 12 steps, towards 0.12 eV/Å. Atoms tagged 0 stayed where the potentials put them, and those tagged 2 moved as one body. The undoped stacks' and crystalline oxides' values were calculated beforehand in the DFT code, with the same PAW files. A threshold shift is the vacuum step of a blank, which is the same stack with a layer of HfO₂, less this stack's.", "check_against_measurements": "This method missed its check: for six elements, differences between mean shifts were 0.32 V off, where 0.25 was allowed and predicting no change gives 0.44. That supports a large change's direction, and not its size. The other quantities are unchecked. No measured shift was compared for Mo.", "limits": "There is no silicon channel, gate metal or fixed charge, and the layer was put at the interface by hand. The potentials have no explicit long-range electrostatics. PET-MAD's energies favour large dipoles more than r²SCAN's do, so it probably exaggerates differences between layers. The slab's free faces can set its gap. The melt's height is fixed by an assumed volume for each oxide, which the added thickness mostly repeats.", "note": "This is one small glass. Its step scatters from glass to glass by 0.6 to 1.2 V, depending on the layer, so only the mean of many is a prediction. A state's shares are as the DFT code divides it among the atoms, and another division would give other shares.", "zero_of_the_shifts": "The blank only adds HfO₂ to HfO₂, which should shift nothing, yet its vacuum step lies 0.26 ± 0.05 V from that of the stack with no layer, for an unknown cause. So the zero of these shifts is unsure by about that much, and those from the blank were mostly more negative than the measured ones. This layer's mean shift is negative from the blank and positive from the stack with no layer, so the calculation doesn't show which way it moves a threshold.", "threshold_shift_of_all_cells_V": {"mean": -0.252, "standard_error": 0.083, "cells": 124, "mean_from_the_stack_with_no_layer": 0.008}, "r2SCAN": {"vacuum_step_hafnia_less_silica_eV": -2.398, "slab_gap_eV": 1.901, "highest_filled_state_shares": {"O": 0.96, "Si": 0.03, "Hf": 0.01, "Mo": 0.0}, "lowest_empty_state_shares": {"O": 0.35, "Si": 0.0, "Hf": 0.03, "Mo": 0.62}, "threshold_shift_V": 0.453, "largest_force_left_eV_per_angstrom": 0.087, "dopants": {"Mo": {"effective_coordination_number": 4.5, "oxygen_bond_angstrom": 1.824, "share_of_its_oxygens_on_Si": 0.09, "share_of_its_oxygens_on_Hf": 0.58}}, "Si_O_Si_bridges": 44, "oxygens_on_one_Si": 8, "O_O_bonds": 0}, "structure_from_the_learned_potentials": {"cell_angstrom": [10.5, 10.5, 31.0], "elements": "O O O O O Si Si O Si Si Si Si O O O O O O Si O O O Si O Si Si O Si Si O O O O O O Si O O O O Si O O O O Si Si Si O O O Si Si Si O O O O O O O Si O O O Si O O Si Si O O Hf Hf O Hf Hf O Hf O O O O O Hf O O O O Hf O O Hf Hf Hf Hf Hf O Hf O O Hf Hf O O O O O O O O Hf O O Hf O Hf O O O O O Hf O O Hf O O O O O Hf O O O O Hf O Hf O O O Hf O Mo Mo O O O O O Mo O O O O O O O O O O O O Mo O Mo Mo O Mo O O Mo O O O", "tags": "11100010101011010011110001001100010111001110101101010011110111000111000021212112221112111112212111112221211122222222222121111112212221112112122211111111111111111111111111111111", "positions_angstrom": [[7.508, 0.486, 10.075], [1.154, 7.95, 9.651], [9.845, 8.422, 12.762], [3.056, 2.138, 5.404], [9.836, 2.84, 7.696], [6.588, 8.017, 8.653], [9.258, 6.941, 12.419], [6.633, 6.939, 7.449], [2.726, 8.253, 9.405], [5.746, 5.693, 6.961], [0.105, 5.271, 14.583], [9.728, 3.36, 6.142], [9.607, 9.574, 10.474], [2.328, 2.404, 14.407], [7.892, 8.933, 8.499], [2.297, 0.122, 10.879], [4.562, 0.267, 6.571], [6.863, 2.815, 7.636], [6.347, 6.439, 11.457], [10.34, 4.764, 16.07], [0.535, 4.052, 13.609], [6.432, 7.191, 10.018], [1.737, 2.535, 6.237], [1.404, 1.349, 7.314], [3.181, 6.99, 6.817], [0.761, 6.408, 10.071], [0.522, 5.616, 8.646], [4.098, 9.515, 7.438], [9.716, 9.86, 12.072], [3.601, 0.083, 12.994], [2.936, 9.624, 8.589], [5.341, 8.984, 8.327], [10.031, 4.957, 6.267], [1.872, 2.627, 11.845], [1.696, 6.51, 6.415], [1.239, 1.29, 11.204], [3.547, 8.453, 10.816], [2.188, 8.426, 12.835], [3.284, 7.019, 8.451], [5.412, 4.876, 8.322], [4.867, 1.066, 13.159], [0.494, 1.704, 9.829], [9.485, 6.06, 13.757], [1.871, 3.975, 7.006], [6.3, 4.804, 11.416], [6.883, 3.196, 6.042], [2.006, 3.51, 13.195], [5.95, 3.243, 11.461], [3.531, 8.483, 6.315], [3.033, 4.724, 13.202], [0.426, 2.668, 5.282], [2.906, 9.549, 11.945], [5.512, 3.273, 8.437], [0.095, 1.511, 8.269], [9.941, 6.381, 11.035], [7.665, 6.951, 12.226], [2.027, 5.939, 10.965], [8.984, 5.407, 18.662], [6.562, 4.777, 5.912], [7.337, 2.447, 11.779], [8.386, 0.103, 12.59], [8.626, 10.095, 9.304], [9.449, 0.382, 8.171], [4.343, 6.039, 6.236], [8.344, 2.953, 5.434], [7.316, 0.832, 11.648], [5.434, 2.824, 9.973], [4.868, 2.604, 12.541], [0.892, 5.282, 7.107], [4.426, 1.811, 6.195], [4.299, 2.592, 7.618], [5.72, 2.302, 5.346], [7.381, 1.811, 25.288], [0.391, 2.582, 21.59], [2.128, 0.667, 25.708], [0.501, 7.876, 21.577], [3.88, 1.818, 25.288], [5.611, 6.885, 21.829], [9.078, 0.085, 20.277], [2.125, 5.921, 25.716], [0.378, 3.071, 23.709], [9.128, 8.361, 25.657], [9.098, 1.617, 21.844], [1.657, 5.034, 18.516], [3.893, 2.751, 21.59], [5.633, 0.667, 25.711], [8.864, 9.494, 15.628], [5.487, 0.28, 17.889], [7.372, 1.28, 20.026], [7.375, 2.661, 21.566], [7.304, 9.272, 20.056], [0.376, 5.596, 23.901], [3.876, 7.071, 25.286], [2.332, 0.222, 20.331], [9.129, 9.728, 24.179], [3.111, 6.632, 12.51], [7.407, 8.073, 21.636], [5.72, 4.255, 22.005], [0.111, 4.038, 17.91], [1.172, 2.363, 17.439], [9.126, 5.919, 25.718], [0.378, 1.814, 25.289], [5.63, 9.732, 24.183], [3.924, 1.42, 19.999], [5.628, 5.923, 25.715], [4.117, 6.588, 20.057], [9.09, 9.431, 22.036], [2.068, 4.098, 21.848], [7.381, 0.346, 23.89], [5.628, 3.109, 25.663], [9.129, 3.106, 25.671], [2.127, 9.735, 24.179], [2.125, 8.362, 25.652], [0.377, 8.322, 23.699], [7.379, 7.068, 25.288], [0.377, 0.349, 23.893], [9.128, 4.478, 24.196], [7.388, 3.069, 23.71], [5.624, 8.363, 25.658], [1.748, 10.168, 18.374], [3.879, 8.323, 23.699], [3.577, 1.764, 16.688], [2.369, 5.483, 20.295], [2.084, 9.407, 21.944], [5.628, 1.63, 21.828], [5.661, 0.143, 20.304], [0.433, 1.037, 20.235], [7.383, 8.318, 23.701], [3.877, 5.595, 23.902], [2.272, 6.808, 22.015], [3.882, 0.349, 23.895], [5.628, 4.483, 24.193], [2.13, 3.108, 25.663], [5.644, 9.437, 22.048], [8.651, 3.074, 17.643], [9.179, 0.208, 18.106], [0.376, 7.07, 25.285], [7.388, 5.185, 16.434], [3.858, 8.057, 21.586], [9.127, 0.662, 25.709], [8.986, 4.232, 22.056], [7.38, 5.595, 23.902], [2.125, 4.482, 24.192], [3.88, 3.071, 23.706], [2.877, 6.536, 15.807], [1.218, 8.467, 18.316], [10.44, 8.94, 19.908], [10.215, 3.636, 19.977], [10.401, 8.007, 17.369], [5.183, 1.123, 14.758], [1.936, 10.403, 15.769], [5.298, 1.467, 16.635], [0.305, 5.942, 20.614], [5.893, 3.031, 17.383], [2.217, 1.614, 21.877], [7.417, 6.304, 20.509], [3.979, 7.155, 14.636], [1.378, 6.342, 14.715], [3.973, 9.4, 20.095], [4.092, 4.185, 20.152], [5.008, 6.823, 12.213], [1.889, 7.548, 19.76], [7.329, 3.974, 20.01], [7.294, 1.198, 16.111], [8.893, 0.487, 16.383], [5.921, 0.277, 12.218], [1.612, 1.544, 15.866], [9.093, 5.338, 20.531], [2.619, 7.728, 17.176], [5.596, 5.46, 20.441], [9.154, 6.916, 21.844], [0.329, 0.517, 12.321], [7.311, 4.238, 17.803], [10.273, 1.439, 15.479], [5.959, 5.503, 18.672], [3.498, 5.072, 16.368]]}, "structure_after_r2SCAN": {"cell_angstrom": [10.5, 10.5, 31.0], "elements": "O O O O O Si Si O Si Si Si Si O O O O O O Si O O O Si O Si Si O Si Si O O O O O O Si O O O O Si O O O O Si Si Si O O O Si Si Si O O O O O O O Si O O O Si O O Si Si O O Hf Hf O Hf Hf O Hf O O O O O Hf O O O O Hf O O Hf Hf Hf Hf Hf O Hf O O Hf Hf O O O O O O O O Hf O O Hf O Hf O O O O O Hf O O Hf O O O O O Hf O O O O Hf O Hf O O O Hf O Mo Mo O O O O O Mo O O O O O O O O O O O O Mo O Mo Mo O Mo O O Mo O O O", "tags": "11100010101011010011110001001100010111001110101101010011110111000111000021212112221112111112212111112221211122222222222121111112212221112112122211111111111111111111111111111111", "positions_angstrom": [[7.508, 0.5, 10.061], [1.147, 7.948, 9.642], [9.858, 8.451, 12.76], [3.056, 2.138, 5.404], [9.836, 2.84, 7.696], [6.588, 8.017, 8.653], [9.24, 6.99, 12.383], [6.633, 6.939, 7.449], [2.714, 8.249, 9.389], [5.746, 5.693, 6.961], [0.063, 5.192, 14.443], [9.728, 3.36, 6.142], [9.602, 9.594, 10.475], [2.215, 2.402, 14.337], [7.892, 8.933, 8.499], [2.163, 0.008, 10.857], [4.562, 0.267, 6.571], [6.863, 2.815, 7.636], [6.359, 6.449, 11.447], [10.211, 4.562, 15.861], [0.511, 4.056, 13.381], [6.426, 7.194, 10.014], [1.737, 2.535, 6.237], [1.404, 1.349, 7.314], [3.181, 6.99, 6.817], [0.738, 6.414, 10.058], [0.522, 5.616, 8.646], [4.098, 9.515, 7.438], [9.697, 9.888, 12.068], [3.559, 0.101, 12.905], [2.936, 9.624, 8.589], [5.341, 8.984, 8.327], [10.031, 4.957, 6.267], [1.963, 2.568, 11.766], [1.696, 6.51, 6.415], [1.212, 1.265, 11.178], [3.522, 8.419, 10.817], [2.192, 8.39, 12.861], [3.284, 7.019, 8.451], [5.412, 4.876, 8.322], [4.825, 1.075, 13.074], [0.468, 1.72, 9.828], [9.471, 6.07, 13.689], [1.871, 3.975, 7.006], [6.366, 4.815, 11.421], [6.883, 3.196, 6.042], [2.002, 3.499, 13.083], [5.97, 3.263, 11.452], [3.531, 8.483, 6.315], [3.057, 4.683, 13.163], [0.426, 2.668, 5.282], [2.862, 9.507, 11.926], [5.512, 3.273, 8.437], [0.095, 1.511, 8.269], [9.902, 6.427, 10.999], [7.646, 7.03, 12.222], [1.976, 5.921, 10.977], [8.874, 5.398, 18.446], [6.562, 4.777, 5.912], [7.338, 2.445, 11.793], [8.346, 0.091, 12.587], [8.622, 10.101, 9.295], [9.449, 0.382, 8.171], [4.343, 6.039, 6.236], [8.344, 2.953, 5.434], [7.301, 0.836, 11.627], [5.451, 2.833, 9.977], [4.867, 2.625, 12.516], [0.892, 5.282, 7.107], [4.426, 1.811, 6.195], [4.299, 2.592, 7.618], [5.72, 2.302, 5.346], [7.257, 1.778, 25.05], [0.273, 2.544, 21.37], [2.004, 0.635, 25.469], [0.379, 7.833, 21.346], [3.756, 1.785, 25.05], [5.48, 6.84, 21.601], [8.959, 0.062, 20.043], [2.001, 5.888, 25.477], [0.254, 3.038, 23.471], [9.004, 8.328, 25.419], [8.986, 1.576, 21.628], [1.5, 5.058, 18.251], [3.769, 2.734, 21.342], [5.509, 0.635, 25.473], [8.537, 9.382, 15.475], [5.431, 0.268, 17.767], [7.267, 1.266, 19.805], [7.266, 2.624, 21.341], [7.184, 9.254, 19.821], [0.252, 5.564, 23.663], [3.752, 7.038, 25.047], [2.221, 0.208, 20.111], [9.005, 9.696, 23.94], [3.108, 6.604, 12.482], [7.283, 8.072, 21.401], [5.605, 4.224, 21.758], [-0.013, 3.949, 17.725], [1.072, 2.288, 17.311], [9.002, 5.886, 25.48], [0.253, 1.781, 25.05], [5.505, 9.7, 23.944], [3.787, 1.421, 19.757], [5.504, 5.891, 25.476], [4.003, 6.561, 19.808], [8.974, 9.389, 21.793], [1.94, 4.059, 21.591], [7.256, 0.313, 23.652], [5.503, 3.077, 25.424], [9.005, 3.073, 25.432], [2.003, 9.702, 23.941], [2.001, 8.33, 25.413], [0.253, 8.29, 23.46], [7.255, 7.036, 25.049], [0.253, 0.317, 23.654], [9.004, 4.446, 23.958], [7.263, 3.036, 23.471], [5.5, 8.331, 25.419], [1.616, 10.134, 18.158], [3.755, 8.29, 23.461], [3.485, 1.75, 16.604], [2.231, 5.458, 20.037], [1.954, 9.375, 21.712], [5.497, 1.606, 21.586], [5.545, 0.131, 20.055], [0.316, 0.997, 20.015], [7.259, 8.285, 23.463], [3.753, 5.563, 23.664], [2.152, 6.759, 21.8], [3.757, 0.316, 23.657], [5.504, 4.451, 23.955], [2.006, 3.076, 25.424], [5.528, 9.396, 21.806], [8.514, 3.036, 17.458], [9.063, 0.143, 17.903], [0.252, 7.038, 25.046], [7.358, 5.155, 16.169], [3.709, 8.025, 21.34], [9.003, 0.63, 25.47], [8.867, 4.19, 21.833], [7.256, 5.562, 23.663], [2.001, 4.449, 23.953], [3.756, 3.038, 23.468], [2.873, 6.435, 15.782], [1.093, 8.437, 18.109], [10.29, 8.864, 19.651], [10.095, 3.61, 19.777], [10.357, 7.999, 17.051], [5.101, 1.121, 14.679], [2.024, 10.35, 15.593], [5.213, 1.477, 16.526], [0.168, 5.913, 20.392], [5.802, 3.062, 17.209], [2.108, 1.577, 21.663], [7.29, 6.325, 20.261], [3.955, 7.076, 14.61], [1.361, 6.196, 14.729], [3.849, 9.391, 19.871], [3.979, 4.184, 19.918], [4.998, 6.789, 12.186], [1.779, 7.532, 19.59], [7.251, 3.987, 19.83], [7.206, 1.227, 15.973], [8.744, 0.386, 16.179], [5.892, 0.28, 12.163], [1.557, 1.454, 15.745], [8.941, 5.332, 20.333], [2.566, 7.675, 17.108], [5.484, 5.454, 20.227], [9.019, 6.864, 21.64], [0.273, 0.583, 12.331], [7.244, 4.279, 17.58], [10.23, 1.215, 15.344], [5.881, 5.492, 18.451], [3.56, 5.013, 16.368]]}, "run_times": ["melt and quench of 2 cells with the learned potential PET-MAD, 64 runs (176 atoms): 2,245 to 7,920 s each on 4 vCPUs (AMD EPYC, Intel Xeon).", "r²SCAN relaxation, 128 runs (176 atoms): 134 to 1,519 s each on 16 vCPUs (AMD EPYC, Intel Xeon).", "HSE06 single point, 4 runs (176 atoms): 613 to 1,022 s each on 16 vCPUs (AMD EPYC, Intel Xeon)."]}